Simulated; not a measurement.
{"formula": "Li2AcPO", "space_group": "Cmcm", "property": "relaxed structure and formation energy", "method": {"name": "r²SCAN", "program": "dft", "known_error": "On compounds other than oxides and halides in our tests, it missed measured formation enthalpies by 0.06 eV per atom and volumes by 1.6% on average."}, "notes": ["A learned potential took the relaxation's first steps, and DFT finished it. No distortion of lower symmetry was looked for, except any that an order of spins or orbitals brings, so the crystal may be unstable against one.", "The values with spin–orbit coupling rest on a further run, with no atom moved. All the others leave it out.", "The hull is built from a list of measured and predicted phases of these elements, in the same method. Most of those were relaxed by a learned potential and then loosely by DFT, which in a few left the potential's cell as it was.", "The formation energy is relative to bcc Li, fcc Ac, black P (measured enthalpies usually start from red P or else from white P, which lies higher) and O₂ molecules.", "Our list of phases has no other structure of this formula, so none was compared.", "Actinium has no stable isotope, so this crystal is radioactive."], "caution": "Some of these results are doubtful; see the notes after them.", "structure": {"cell": {"a": 3.916, "b": 11.324, "c": 7.237}, "sites": [["Li", "8f", 0, 0.1661, 0.0625], ["Ac", "4c", 0, 0.4482, 0.25], ["P", "4c", 0, 0.7261, 0.25], ["O", "4a", 0, 0, 0]], "relaxed_in": "r²SCAN", "before_relaxation": {"source": "a calculated one from the Alexandria database", "space_group": "Cmcm", "cell": {"a": 3.91, "b": 11.37, "c": 7.283}, "sites": [["Li", "8f", 0, 0.1681, 0.0624], ["Ac", "4c", 0, 0.4495, 0.25], ["P", "4c", 0, 0.7278, 0.25], ["O", "4a", 0, 0, 0]]}}, "values": {"formation_energy_eV_per_atom": -1.867, "energy_above_hull_meV_per_atom": 22, "cohesive_energy_eV_per_atom": 4.45, "band_gap_eV": 0.61, "gap_is_direct": true, "least_direct_gap_eV": 0.61, "density_g_per_cm3": 5.96, "volume_Å3_per_atom": 16.05, "magnetic_order": "none", "formation_energy_with_spin_orbit_eV_per_atom": -1.865, "band_gap_with_spin_orbit_eV": 0.63, "least_direct_gap_with_spin_orbit_eV": 0.63, "dimensions_of_bonding": 3, "is_polar": false, "nearest_neighbours_Å": {"Li–O": 1.93, "Li–P": 2.48, "Ac–O": 2.73}, "neighbours": {"Li": "1 O at 1.93 Å, 3 P (2 at 2.48 and 1 at 2.57 Å), 3 Li (1 at 2.71 and 2 at 2.88 Å) and 2 Ac at 3.26 Å [LiOP₃ tetrahedron, angles 104 to 113°]", "Ac": "4 O at 2.73 Å, 3 P (1 at 3.15 and 2 at 3.19 Å) and 4 Li at 3.26 Å", "P": "6 Li (4 at 2.48 and 2 at 2.57 Å) and 3 Ac (1 at 3.15 and 2 at 3.19 Å)", "O": "2 Li at 1.93 Å (180° apart) and 4 Ac at 2.73 Å"}, "shortest_distances_of_other_pairs_Å": {"Ac–Ac": 3.8}, "lowest_mixture_of_other_formulas": [{"formula": "Li2O", "space_group": "Fm-3m", "share_of_atoms": 0.6, "formation_energy_eV_per_atom": -1.982, "structure_is_from": "the Materials Project"}, {"formula": "AcP", "space_group": "Fm-3m", "share_of_atoms": 0.4, "formation_energy_eV_per_atom": -1.75, "structure_is_by_analogy": true}], "energy_above_that_mixture_meV_per_atom": 22}, "notes_on_the_results": {"notes": ["With a gap as narrow as this crystal's, r²SCAN can put the wrong valley lowest, as it does in Ge.", "Through its 3 P and 1 O, Li shares edges with 3 Li and 5 Ac, and corners with 10 Li (Li–O/P–Li 104 to 180°) and 3 Ac. Through its 3 P and 4 O, Ac shares faces with 2 Ac, edges with 10 Li and 2 Ac, and corners with 6 Li and 8 Ac.", "No moments survive from a start with parallel spins.", "The band gap is direct, at the zone-boundary point k = (0, 1, 0). Here k is in the reciprocal axes of the conventional cell.", "At its size, the gap in r²SCAN is typically 20 to 40% too narrow, by our tests, and can be under half the real one."]}, "run_times": {"relaxation_and_ground_state": ["The learned potential PET-MAD, first guess at the structure, which DFT may not use (10 atoms): 11 s on 4 vCPUs (AMD EPYC).", "r²SCAN single point, 4 runs (10 atoms): from 6 s (80 k-points) to 18 s (72 k-points, spin-polarised) on 4 vCPUs, summing to 47 s.", "r²SCAN relaxation (10 atoms, 120 k-points, 8 steps): 49 s on 4 vCPUs (Intel Xeon).", "r²SCAN single point with band energies (10 atoms, 144 k-points, bands at 166 k-points): 9 s on 16 vCPUs (Intel Xeon).", "r²SCAN single point with band energies, 2 runs (10 atoms, 144 k-points): 8 s (bands at 7 k-points) and 13 s (bands at 20 k-points) on 4 vCPUs.", "r²SCAN+SOC single point with band energies (10 atoms, 80 k-points, bands at 10 k-points): 27 s on 16 vCPUs (Intel Xeon).", "Together these used 18 vCPU-minutes."]}}